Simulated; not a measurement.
{"material": "GaN with Zn on 33.3% of the cation sites and Ta on 16.7% of the cation sites, stress-free", "series": ["GaN with 16 X on cation sites and 8 Ta on cation sites, in a cell of 48 formula units, stress-free: the element X changes", "GaN with 16 Zn on cation sites and 8 X on cation sites, in a cell of 48 formula units, stress-free: the element X changes", "GaN with 2n Zn on cation sites and n Ta on cation sites, in a cell of 48 formula units, stress-free: the number n changes"], "method": "Plane-wave PAW DFT in our DFT code, with static nuclei, in a neutral periodic cell of 48 formula units, Ga24Zn16Ta8N48. Structures were searched with the learned potential PET-MAD, which also proposed the steps, and relaxed on r²SCAN+rVV10's forces at the k-point (¼, ¼, ¼). Values in r²SCAN, PBEsol and LDA are each relaxed again in that functional, on its own lattice, and HSE06's are single points on the r²SCAN+rVV10 structures. Energies, gaps and charges are taken on four k-points that include Γ, after a search for lower electronic states, which also tries spin in the main method, and in the others if the gap is narrow. A gap is between the last filled and the first empty level there, a defect's included. The smooth cutoff is centred at 570 eV, or 510 eV in HSE06. The cell's size and c/a are free, and it keeps its hexagonal shape. The cations are in one fixed quasi-random arrangement. Coordinations are Hoppe's effective ones, with their weighted bond lengths. The dopants' and vacancies' sites aren't searched again in the reversed state, so it can differ in energy. Uniform reversal is a climbing elastic band on which the columns of atoms along c are held in step. The atoms are otherwise free. A barrier is its top over the starting state. That top wasn't tested for a second unstable direction, so a lower way may lie beside it. The polarisation is half the charge that a reversal moves along c, by Berry phases. Those phases, and the images' and the reversed state's energies, are at (¼, ¼, ¼). The steepest slope is the field along c at which the band's own path would run downhill throughout. Nothing is relaxed in a field, so it only estimates the intrinsic coercive field. Real films switch by nuclei and moving walls, at lower fields. The free path holds no atoms, and its barrier depends on the cell's size. It was searched with PET-MAD, on which its way between the saddles rests. The other methods have only the saddle that is highest in the main one.", "known_errors": ["The checks against measurements give mean differences, for r²SCAN+rVV10 unless another method is named. Our marks were set beforehand. A value's is in brackets, and changes between compositions or stresses have to be within 50% of their size, with 80% going the right way.", "The polarisation, against the remanent one of AlScN, AlBN, AlYN, AlGdN, GaScN and ZnMgO films: 7% off on 15 values (mark 10%); the changes are 37% off; 6 of 6 go the right way. This met our marks.", "The steepest slope of a uniform reversal's energy against its polarisation, in stress-free cells, against alloy films' coercive fields: 4.0 times as large on 9 values (mark 50%). This missed our marks. In clamped AlScN it's 6 times. Films switch by nuclei and moving walls.", "That slope's relative changes, against those of coercive fields: the changes are 39% off; 12 of 14 go the right way. This met our marks.", "Barriers have no measured values. Other dopants weren't checked, nor the effects of vacancies.", "VASP's r²SCAN+rVV10 differs by 1% on 6 barriers (of 228 meV per formula unit on average).", "In undoped crystals, on 24 barriers (of 409 meV per formula unit on average), the differences from the RPA are 3% for r²SCAN+rVV10, 4% for r²SCAN, 8% for PBEsol, 4% for LDA and 2% for HSE06.", "The free path is searched twice, the second time harder, and the lower sound one is kept. ", "Our DFT code warns that the Berry phases' mesh is coarse, but 2×2×4 k-points changed 7 polarisations by 0.2% at most.", "Another quasi-random arrangement of the dopants changed 12 uniform barriers by 4% on average, and 19 meV per formula unit at most."], "starting_state": {"r²SCAN+rVV10": {"a_A": 3.259, "c_A": 5.206, "c_over_a": 1.598, "mean_u": 0.3813, "least_and_most_buckling_of_a_column_A": [0.51, 0.73], "volume_per_cation_site_A3": 23.94, "by_element": {"Ga": {"coordination": 3.9, "bond_A": 1.946, "bader_charge_e": 1.66}, "Ta": {"coordination": 3.9, "bond_A": 1.948, "bader_charge_e": 2.49}, "Zn": {"coordination": 3.8, "bond_A": 2.018, "bader_charge_e": 1.12}, "N": {"coordination": 3.9, "bond_A": 1.972, "bader_charge_e": -1.62}}}, "gap_eV": {"r²SCAN+rVV10": 1.2, "HSE06": 2.07}}, "uniform_reversal": {"by the layered hexagonal structure": {"motion": "Each buckled layer flattens, and buckles the other way.", "barrier_meV_per_formula_unit": {"r²SCAN+rVV10": 210.1, "r²SCAN": 220.4, "PBEsol": 196.8, "LDA": 201.5, "HSE06": 212.5}, "polarisation_uC_per_cm2": {"r²SCAN+rVV10": 122.3, "r²SCAN": 120.9, "PBEsol": 121.4, "LDA": 124.7}, "steepest_slope_as_a_field_there_and_back_MV_per_cm": {"r²SCAN+rVV10": [17.5, 21.2], "r²SCAN": [18.8, 22.8], "PBEsol": [16.3, 20.2], "LDA": [16.3, 19.7]}, "reversed_state's_energy_meV_per_formula_unit": {"r²SCAN+rVV10": -6.9, "r²SCAN": -7.0, "PBEsol": -6.5, "LDA": -6.6}, "r²SCAN+rVV10": {"anions'_mean_travel_against_the_cations_A": 1.216, "effective_charge_of_an_anion_over_that_travel_e": -3.01, "images": {"charge_switched_uC_per_cm2": [0.0, 7.1, 18.2, 35.3, 60.7, 92.1, 125.8, 158.7, 189.4, 213.2, 229.0, 238.8, 244.5], "energy_meV_per_formula_unit": [0.0, 10.3, 38.4, 81.9, 136.4, 188.4, 210.2, 189.5, 138.4, 82.0, 35.1, 4.1, -6.9], "largest_force_left_eV_per_A": 0.07}}, "top": {"r²SCAN+rVV10": {"a_A": 3.38, "c_A": 4.678, "c_over_a": 1.384, "mean_u": 0.5002, "least_and_most_buckling_of_a_column_A": [-0.03, 0.2], "volume_per_cation_site_A3": 23.15, "by_element": {"Ga": {"coordination": 3.9, "bond_A": 1.968, "bader_charge_e": 1.69}, "Ta": {"coordination": 4.2, "bond_A": 1.99, "bader_charge_e": 2.55}, "Zn": {"coordination": 3.5, "bond_A": 2.02, "bader_charge_e": 1.13}, "N": {"coordination": 3.8, "bond_A": 1.991, "bader_charge_e": -1.65}}}, "gap_eV": {"r²SCAN+rVV10": 1.92, "HSE06": 2.69}}}}, "lowest_free_path_found": {"search": "PET-MAD relaxed 10 paths, towards 1 reversed state. The one that was kept, by its r²SCAN+rVV10 top, began as the route by the layered hexagonal structure, taken by single columns. It has 15 high summits in PET-MAD, of which r²SCAN+rVV10 refined 1.", "barrier_meV_per_formula_unit": {"r²SCAN+rVV10": 57.8, "r²SCAN": 51.4, "PBEsol": 52.3, "LDA": 58.6, "HSE06": 45.0}, "r²SCAN+rVV10": {"barrier_eV_per_cell": 2.77, "barrier_over_the_lowest_uniform_one": 0.28, "columns_at_the_top": {"under a fifth of the way": 11, "on their way": 2, "over four fifths of the way": 11}}, "top": {"r²SCAN+rVV10": {"a_A": 3.269, "c_A": 5.294, "c_over_a": 1.619, "mean_u": 0.4942, "least_and_most_buckling_of_a_column_A": [-0.71, 0.76], "volume_per_cation_site_A3": 24.5, "by_element": {"Ga": {"coordination": 3.8, "bond_A": 1.944, "bader_charge_e": 1.67}, "Ta": {"coordination": 3.9, "bond_A": 1.945, "bader_charge_e": 2.49}, "Zn": {"coordination": 3.6, "bond_A": 2.007, "bader_charge_e": 1.11}, "N": {"coordination": 3.8, "bond_A": 1.965, "bader_charge_e": -1.62}}}, "gap_eV": {"r²SCAN+rVV10": 1.61, "HSE06": 2.51}}}, "changes": {"from": "GaN, stress-free", "the barrier to uniform reversal by the layered hexagonal structure, in meV per formula unit": {"r²SCAN+rVV10": -280.1, "r²SCAN": -275.0, "PBEsol": -271.3, "LDA": -285.5, "HSE06": -277.2, "methods_agree_on_the_sign": "yes"}, "the barrier on the lowest free path found, in meV per formula unit": {"r²SCAN+rVV10": -68.4, "r²SCAN": -68.6, "PBEsol": -66.2, "LDA": -68.0, "HSE06": -71.4, "methods_agree_on_the_sign": "yes"}, "the polarisation that reverses by the layered hexagonal structure, in μC/cm²": {"r²SCAN+rVV10": -11.9, "r²SCAN": -12.6, "PBEsol": -12.3, "LDA": -11.9, "methods_agree_on_the_sign": "yes"}}, "r²SCAN+rVV10_structure_at_the_top_by_the_layered_hexagonal_structure": {"cell_A": [[10.141, 0.0, 0.0], [0.0, 11.71, 0.0], [0.0, 0.0, 9.357]], "fractional_positions": {"Ga": "0.9925 0.0031 0.9726; 0.1648 0.2529 0.9668; 0.9902 0.0002 0.4685; 0.1724 0.2563 0.4703; 0.9962 0.1693 0.7143; 0.1596 0.4216 0.7198; 0.9951 0.6583 0.1873; 0.9989 0.4972 0.4657; 0.9903 0.6598 0.7536; 0.3359 0.1638 0.2100; 0.5045 0.4170 0.2184; 0.5039 0.2528 0.4712; 0.4975 0.9180 0.2140; 0.5062 0.9169 0.7224; 0.8343 0.2545 0.9568; 0.6670 0.9987 0.4827; 0.8279 0.2542 0.4826; 0.6696 0.1646 0.7307; 0.8364 0.4224 0.7230; 0.6673 0.4961 0.9587; 0.8316 0.9115 0.2165; 0.6675 0.4967 0.4816; 0.8330 0.7490 0.4789; 0.6720 0.6643 0.7230", "Ta": "0.0040 0.1678 0.2266; 0.1606 0.7476 0.4643; 0.1610 0.9221 0.7276; 0.3345 0.1673 0.7279; 0.3318 0.6672 0.1908; 0.3346 0.6643 0.7483; 0.6630 0.1609 0.2067; 0.6724 0.6616 0.2189", "Zn": "0.1690 0.4219 0.2169; 0.0007 0.4919 0.9776; 0.1519 0.7629 0.9811; 0.1701 0.9208 0.2371; 0.3346 0.9974 0.9844; 0.5028 0.2560 0.9643; 0.3426 0.0050 0.4552; 0.5021 0.4174 0.7225; 0.3347 0.4819 0.9708; 0.5145 0.7564 0.9647; 0.3355 0.4942 0.4695; 0.5019 0.7507 0.4762; 0.6706 0.9953 0.9522; 0.8407 0.4190 0.2153; 0.8303 0.7555 0.9579; 0.8287 0.9139 0.7273", "N": "0.0009 0.0043 0.2270; 0.1746 0.2471 0.2210; 0.9991 0.1698 0.4587; 0.1642 0.4143 0.4942; 0.9953 0.0075 0.7129; 0.1614 0.2451 0.7179; 0.9990 0.1686 0.9845; 0.1646 0.4101 0.9449; 0.0041 0.5032 0.2422; 0.1617 0.7468 0.2332; 0.9996 0.6668 0.4731; 0.1564 0.9179 0.4820; 0.9978 0.5053 0.7022; 0.1619 0.7504 0.7073; 0.9982 0.6649 0.9708; 0.1559 0.9263 0.9401; 0.3374 0.0018 0.2205; 0.4972 0.2427 0.2262; 0.3347 0.1755 0.4884; 0.5073 0.4142 0.4450; 0.3290 0.0014 0.7153; 0.5068 0.2461 0.7125; 0.3281 0.1703 0.9510; 0.5086 0.4184 0.9985; 0.3386 0.5082 0.2181; 0.4975 0.7524 0.2207; 0.3260 0.6679 0.4714; 0.5042 0.9176 0.4918; 0.3342 0.5049 0.7239; 0.5027 0.7401 0.7234; 0.3258 0.6733 0.9701; 0.4995 0.9194 0.9468; 0.6591 0.9968 0.2307; 0.8343 0.2457 0.2221; 0.6703 0.1671 0.4534; 0.8315 0.4142 0.4873; 0.6693 0.0057 0.7103; 0.8333 0.2479 0.7209; 0.6753 0.1688 0.9871; 0.8302 0.4139 0.9532; 0.6727 0.5004 0.2242; 0.8389 0.7433 0.2340; 0.6700 0.6621 0.4553; 0.8316 0.9157 0.4456; 0.6682 0.5033 0.7202; 0.8330 0.7471 0.7088; 0.6705 0.6594 0.9898; 0.8385 0.9198 0.9998"}}, "run_times": ["one route's r²SCAN+rVV10 relaxations and elastic bands in our DFT code, with starts and steps from PET-MAD (96 atoms): 3,646 s on 8 vCPUs (Intel Xeon).", "a search for paths with PET-MAD, and its r²SCAN+rVV10 saddles in our DFT code, 2 runs (96 atoms): 2,184 to 4,532 s each on 16 vCPUs (AMD EPYC, Intel Xeon).", "r²SCAN+rVV10 single points in our DFT code, with a search for lower electronic states and Bader charges (96 atoms): 969 s on 8 vCPUs (Intel Xeon).", "the phases, bands and saddle relaxed again in r²SCAN, in our DFT code, with steps from PET-MAD (96 atoms): 1,075 s on 8 vCPUs (Intel Xeon).", "r²SCAN single points in our DFT code, with a search for lower electronic states (96 atoms): 520 s on 8 vCPUs (AMD EPYC).", "the phases, bands and saddle relaxed again in PBEsol, in our DFT code, with steps from PET-MAD (96 atoms): 542 s on 8 vCPUs (AMD EPYC).", "PBEsol single points in our DFT code, with a search for lower electronic states (96 atoms): 143 s on 8 vCPUs (AMD EPYC).", "the phases, bands and saddle relaxed again in LDA, in our DFT code, with steps from PET-MAD (96 atoms): 1,318 s on 8 vCPUs (Intel Xeon).", "LDA single points in our DFT code, with a search for lower electronic states (96 atoms): 108 s on 8 vCPUs (Intel Xeon).", "HSE06 single points in our DFT code, with a search for lower electronic states (96 atoms): 9,794 s on 16 vCPUs (Intel Xeon).", "r²SCAN+rVV10 single points in our DFT code, with a search for lower electronic states and Berry phases (96 atoms): 508 s on 8 vCPUs (AMD EPYC).", "r²SCAN single points in our DFT code, with a search for lower electronic states and Berry phases (96 atoms): 458 s on 8 vCPUs (AMD EPYC).", "PBEsol single points in our DFT code, with a search for lower electronic states and Berry phases (96 atoms): 208 s on 8 vCPUs (Intel Xeon).", "LDA single points in our DFT code, with a search for lower electronic states and Berry phases (96 atoms): 164 s on 8 vCPUs (Intel Xeon)."]}